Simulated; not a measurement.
{"formula": "Na2Ba2BiSb", "space_group": "P-6m2", "property": "band gap", "method": {"name": "HSE06, without phonons or spin–orbit coupling, but for the values that name the coupling", "program": "dft", "known_error": "In our tests on 56 compounds of Tl, Pb or Bi, HSE06 without spin–orbit coupling missed the measured gap by 0.5 eV on average, and was usually too wide."}, "notes": ["The change that spin–orbit coupling makes to the gap is from HSE06 made self-consistent with it.", "The gap with the coupling is the one to compare with measurement.", "In our tests on 16 gaps under 4 eV, HSE06 with the coupling was 0.2 eV narrower than measured on average, and it can be 1 eV narrower in an ionic crystal.", "The remaining notes are on the crystal's structure and ground state.", "The ground state's two gaps alone don't show whether spin–orbit coupling has inverted the bands."], "caution": "Some of these results are doubtful; see the notes after them.", "structure": {"cell": {"a": 5.296, "c": 8.701}, "sites": [["Na", "1a", 0, 0, 0], ["Na", "1d", "1/3", "2/3", 0.5], ["Ba", "2i", "2/3", "1/3", 0.2473], ["Bi", "1b", 0, 0, 0.5], ["Sb", "1c", "1/3", "2/3", 0]], "relaxed_in": "r²SCAN+rVV10", "starting_structure": "a calculated one from the Open Quantum Materials Database"}, "values": {"band_gap_eV": 0.67, "gap_type": "indirect", "valence_top_at": "Γ", "conduction_bottom_at": "M", "least_direct_gap_eV": 1.09, "least_direct_gap_at": "Γ", "band_gap_with_spin_orbit_eV": 0.35, "least_direct_gap_with_spin_orbit_eV": 0.77}, "ground_state": {"method": "r²SCAN+rVV10", "program": "dft", "energy_above_hull_meV_per_atom": 41, "band_gap_eV": 0.53, "band_gap_with_spin_orbit_eV": 0.25, "magnetic_order": "none"}, "notes_on_the_results": {"notes": ["In so narrow a gap the coupling may have inverted the bands, which this calculation doesn't check."]}, "run_times": {"this_property": ["HSE06 single point with band energies (6 atoms, 75 k-points, bands at 1 k-point): 22 s on 16 vCPUs (Intel Xeon).", "HSE06+SOC single point with band energies, 2 runs (6 atoms, 75 k-points): 2.0 min (bands at 1 k-point) and 5.9 min (bands at 3 k-points) on 16 vCPUs (Intel Xeon).", "Together these used 2.2 vCPU-hours."]}}